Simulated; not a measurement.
{"subject": "Segregation of Ti in place of Al to the Σ3 (112)[1-10] symmetric tilt boundary of IrAl (CsCl type)", "series": ["Guests in place of Al at the Σ3 (112)[1-10] symmetric tilt boundary of IrAl (CsCl type), in which the guest changes", "Ti in place of Al at the grain boundaries of IrAl (CsCl type), in which the boundary changes"], "method": "Plane-wave PAW r²SCAN, at a cutoff of 570 eV, with no spin–orbit coupling, zero-point energy or entropy. The periodic cell has 160 sites and one guest for every 0.88 nm² of the boundary, 9.9 Å from its images. Its size is fixed, and its second boundary, whose atoms are held, is 12.4 Å away. The learned potential PET-MAD proposed forms at the boundary from 30 starts. r²SCAN relaxed 3 of those forms, mostly the likeliest to be lowest. The perfect crystal, in a cell of 128 sites, was searched likewise. Throughout, the perfect crystal included, the guest replaces one Al atom. It may prefer another sort of site, which isn't compared here. A guest beside a vacancy wasn't tried, and a large one may lie lower there. Relaxations ran to 0.015 eV/Å, looser than the program's default, on 4 k-points with a Gaussian smearing of 0.25 eV. Each energy is a single point on 27 k-points, at a smearing of 0.15 eV, with a search for lower electronic states, extrapolated to no smearing. In those the program solves a few k-points and interpolates to the rest, which isn't its default, and the search's trials take a coarser mesh. The other cells' meshes are about as dense. The other methods are such single points on r²SCAN's lowest structures, scaled to their own volume of IrAl: PBEsol (330 eV, lengths × 0.9984) and RPBE (330 eV, lengths × 1.0128). Neighbours are an element's atoms up to 1.25 times as far as its nearest. A segregation energy is a form's energy less that of the guest's lowest form in the perfect crystal, so a negative one means that the boundary binds it. Whether the guest would dissolve or precipitate isn't tested.", "known_errors": "In our tests on 6 cases in conducting compounds, twice the area moved the lowest segregation energy by 0.03 eV on average (3% of the mean size, and at most 0.05 eV), and the change in the work of separation by 0.02 eV on average (2% of the mean size, and at most 0.03 eV). Harder searches on other potentials found a form over 0.05 eV lower, in the bulk or at the boundary, in 1 of 20 random cases, and on the faces in 1 of 20. The wider cells were of NiAl, RuAl and TiN, the searches were in those, ZrN and TaN, and neither had a silicide or an antisite. Perfect IrAl is barely stable against vacancies, and in r²SCAN slightly unstable. ", "lab_check": "Too few measurements could be compared to pass or fail our segregation energies in conducting compounds. Against the only one, a loosely measured free energy in NiAl, r²SCAN bound the guest too strongly, by 438% of the measured size.", "clean_boundary": {"method": "r²SCAN", "crystal": "CsCl type", "sigma": 3, "disorientation_deg": 60.0, "energy_J_m2": 0.603, "excess_volume_A": 0.17, "work_of_separation_J_m2": 4.16, "roomiest_hole_radius_A": 1.9, "roomiest_hole_radius_in_the_bulk_A": 1.67, "repeat_in_coincidence_cells": 1, "found_by": "A search of 1,282 trials on interatomic potentials, ranked by the learned PET-MAD, varied the grains' slide, the boundary's number of atoms and its repeat, at the crystal's composition. r²SCAN relaxed the lowest candidates, and this is the lowest of those that ended soundly, or the simplest that ties with it."}, "in_the_perfect_crystal": [{"form": "in place of Al", "r²SCAN": {"site_without_the_guest": {"neighbours": "8 Ir at a mean 2.59 Å and 6 Al at a mean 2.99 Å", "Voronoi_volume_A3": 13.4}, "guest_to_neighbours_A": {"Ir": [2.61, 2.61, 2.61, 2.61, 2.61, 2.61, 2.61, 2.61], "Al": [3.0, 3.0, 3.0, 3.0, 3.0, 3.0]}, "guest_Voronoi_volume_A3": 13.6, "largest_move_of_the_host_A": 0.02, "guest_Bader_charge_e": 1.6}}], "at_the_boundary": [{"form": "in place of Al, on the plane (the roomiest site)", "such_places_per_nm2": 4.56, "r²SCAN": {"site_without_the_guest": {"neighbours": "8 Ir at a mean 2.65 Å and 6 Al at a mean 3.04 Å", "Voronoi_volume_A3": 14.3}, "guest_to_neighbours_A": {"Ir": [2.55, 2.64, 2.67, 2.67, 2.67, 2.67, 2.67, 2.67], "Al": [3.02, 3.02, 3.02, 3.02, 3.09, 3.09]}, "guest_Voronoi_volume_A3": 14.4, "largest_move_of_the_host_A": 0.03, "guest_Bader_charge_e": 1.62, "segregation_energy_eV": -0.29}}, {"form": "in place of Al, 2.5 Å from the plane (the tightest site)", "such_places_per_nm2": 9.11, "r²SCAN": {"site_without_the_guest": {"neighbours": "8 Ir at a mean 2.60 Å and 6 Al at a mean 3.00 Å", "Voronoi_volume_A3": 13.5}, "guest_to_neighbours_A": {"Ir": [2.56, 2.56, 2.6, 2.61, 2.62, 2.65, 2.65, 2.65], "Al": [2.96, 2.96, 3.02, 3.02, 3.05, 3.05]}, "guest_Voronoi_volume_A3": 13.7, "largest_move_of_the_host_A": 0.02, "guest_Bader_charge_e": 1.61, "segregation_energy_eV": -0.18}}, {"form": "in place of Al, 1.3 Å from the plane", "such_places_per_nm2": 9.11, "r²SCAN": {"site_without_the_guest": {"neighbours": "7 Ir at a mean 2.60 Å and 6 Al at a mean 2.94 Å", "Voronoi_volume_A3": 13.9}, "guest_to_neighbours_A": {"Ir": [2.59, 2.62, 2.63, 2.63, 2.63, 2.65, 2.65], "Al": [2.69, 2.99, 3.0, 3.01, 3.01, 3.03]}, "guest_Voronoi_volume_A3": 14.2, "largest_move_of_the_host_A": 0.08, "guest_Bader_charge_e": 1.57, "segregation_energy_eV": -0.05}}], "lowest_form": {"segregation_energy_eV": {"r²SCAN": -0.29, "PBEsol": -0.3, "RPBE": -0.29}, "agreement": "The methods agree on the sign. In r²SCAN, PBEsol and RPBE the boundary binds the guest. They span 0.01 eV, or 3% of the largest."}, "cohesion": {"method": "The cell is parted at a cut whose work is within 3% of the least that was found for the clean boundary, by 13 Å of vacuum, with a dipole correction, and relaxed. The change in the work of separation is the guest's energy on the faces less that in its lowest form at the boundary (Rice and Wang's measure), so a positive one strengthens it and a negative one embrittles it. This is ideal brittle parting, with no plasticity, and it matters only as far as the guest gathers there. r²SCAN relaxed 3 of the potential's forms on the faces.", "lab_check": "Too few measurements could be compared to pass or fail our changes to cohesion in conducting compounds. r²SCAN had the right sign for 0 of 2 guests that mechanical tests find to strengthen NiAl's boundaries, or for 2 of 2 with the guest left where the cut finds it. No other compound was checked.", "with_the_guest_in_its_lowest_form_on_or_just_under_either_face": {"form": "in place of Al, 0.9 Å beneath the outermost plane of a face that ends in Al and Ir, though open to the vacuum", "r²SCAN": {"site_without_the_guest": {"neighbours": "7 Ir at a mean 2.62 Å and 5 Al at a mean 3.00 Å"}, "guest_to_neighbours_A": {"Ir": [2.46, 2.46, 2.55, 2.68, 2.76, 2.76, 2.82], "Al": [2.88, 2.89, 3.1, 3.1, 3.14]}, "largest_move_of_the_host_A": 0.06, "guest_Bader_charge_e": 1.59, "change_in_work_function_eV": -0.01, "segregation_energy_eV": -0.56}, "change_in_work_of_separation_eV_per_guest": {"r²SCAN": -0.27, "PBEsol": -0.19, "RPBE": -0.19}, "at_this_coverage": {"r²SCAN": {"J_m2": -0.05, "percent_of_the_clean_work": -1.2}}, "agreement": "The methods agree on the sign. In r²SCAN, PBEsol and RPBE it lowers the work of separation of the boundary. They span 0.08 eV, or 30% of the largest."}, "with_the_guest_left_where_that_cut_finds_it": {"form": "in place of Al, in the outermost plane of a face that ends in Al and Ir", "r²SCAN": {"site_without_the_guest": {"neighbours": "5 Ir at a mean 2.58 Å and 3 Al at a mean 2.93 Å"}, "guest_to_neighbours_A": {"Ir": [2.55, 2.57, 2.57, 2.6, 2.69], "Al": [2.89, 2.89, 3.11]}, "largest_move_of_the_host_A": 0.07, "guest_Bader_charge_e": 1.51, "change_in_work_function_eV": -0.2, "segregation_energy_eV": 0.09}, "change_in_work_of_separation_eV_per_guest": {"r²SCAN": 0.39, "PBEsol": 0.41, "RPBE": 0.35}, "at_this_coverage": {"r²SCAN": {"J_m2": 0.07, "percent_of_the_clean_work": 1.7}}, "agreement": "The methods agree on the sign. In r²SCAN, PBEsol and RPBE it raises the work of this parting, which isn't the easiest. They span 0.06 eV, or 15% of the largest."}}, "structure": {"about": "The lowest form at the boundary, relaxed in r²SCAN, in Å, from the guest outwards. The boundary is normal to z.", "cell": [[8.467, 5.185, 0.0], [-8.467, 5.185, 0.0], [0.0, 0.0, 24.784]], "atoms": "Ti 0.00 0.00 0.00; Ir 0.00 -2.55 0.00; Ir -0.01 2.64 0.00; Ir 2.10 0.93 -1.37; Ir 2.10 0.93 1.37; Ir -2.10 0.93 1.37; Ir -2.10 0.93 -1.37; Ir 0.00 -0.80 2.55; Ir 0.00 -0.80 -2.55; Al 2.12 -1.68 -1.34; Al 2.12 -1.68 1.34; Al -2.13 -1.68 -1.34; Al -2.13 -1.68 1.34; Al 0.00 1.81 2.51; Al 0.00 1.81 -2.51; Al 0.00 -3.39 -2.50; Al 0.00 -3.39 2.50; Al 4.23 0.04 0.00; Al -4.24 0.04 0.00; Al 2.12 0.08 -3.75; Al 2.12 0.08 3.75; Al 2.12 3.51 1.34; Al 2.12 3.51 -1.34; Al -2.12 0.08 -3.75; Al -2.12 0.08 3.75; Al -2.12 3.51 1.34; Al -2.12 3.51 -1.34; Ir 4.23 -2.55 0.00; Ir -4.24 -2.55 0.00; Ir 4.23 -0.79 -2.53; Ir 4.23 -0.79 2.53; Ir -4.23 -0.79 -2.53; Ir -4.23 -0.79 2.53; Ir 2.11 -2.51 3.78; Ir 2.11 -2.51 -3.78; Ir -2.12 -2.51 -3.78; Ir -2.11 -2.51 3.78; Ir 0.00 4.39 2.53; Ir 0.00 4.39 -2.53; Ir 0.00 0.95 4.99; Ir 0.00 0.95 -4.99; Ir 2.12 2.67 -3.78; Ir 2.12 2.67 3.78; Ir -2.12 2.67 3.78; Ir -2.12 2.67 -3.78; Al 0.00 -5.15 0.00; Al 4.24 1.81 -2.50; Al 4.24 1.81 2.50; Al -4.24 1.81 -2.50; Al -4.24 1.81 2.50; Al 0.00 -1.64 -4.99; Al 0.00 -1.64 4.99; Al 0.00 3.54 -4.97; Al 0.00 3.54 4.97; Ir 0.00 -4.24 -4.98; Ir 0.00 -4.24 4.98; Ir 6.35 0.93 -1.37; Ir 6.35 0.93 1.37; Ir -6.35 0.93 1.37; Ir -6.35 0.93 -1.37; Ir 2.12 -0.77 6.20; Ir 2.12 -0.77 -6.20; Ir -2.12 -0.77 6.20; Ir -2.12 -0.77 -6.20; Ir 4.23 0.95 -4.98; Ir 4.23 0.95 4.98; Ir -4.24 0.95 4.98; Ir -4.24 0.95 -4.98; Al 4.23 -1.64 -4.97; Al 4.23 -1.64 4.97; Al -4.23 -1.64 4.97; Al -4.24 -1.64 -4.97; Al 2.11 1.82 6.20; Al 2.11 1.82 -6.20; Al -2.12 1.82 6.20; Al -2.12 1.82 -6.20; Al 2.11 -3.37 6.20; Al 2.11 -3.37 -6.20; Al -2.12 -3.37 6.20; Al -2.12 -3.37 -6.20; Al 6.35 0.08 -3.75; Al 6.35 0.08 3.75; Al -6.35 0.08 -3.75; Al -6.35 0.08 3.75; Al 0.00 0.09 7.43; Al 0.00 0.09 -7.43; Ir 0.00 -2.50 7.42; Ir 0.00 -2.50 -7.42; Ir 0.00 2.69 7.42; Ir 0.00 2.69 -7.42; Al 4.23 0.09 7.43; Al 4.23 0.09 -7.43; Al -4.24 0.09 7.43; Al -4.24 0.09 -7.43; Ir 4.23 -2.50 7.42; Ir 4.23 -2.50 -7.42; Ir -4.24 -2.50 7.42; Ir -4.24 -2.50 -7.42; Ir 6.35 -0.78 6.20; Ir 6.35 -0.78 -6.20; Ir -6.35 -0.78 6.20; Ir -6.35 -0.78 -6.20; Ir 2.11 0.96 8.62; Ir 2.11 0.96 -8.62; Ir -2.12 0.96 8.62; Ir -2.12 0.96 -8.62; Al 0.00 -5.10 7.43; Al 0.00 -5.10 -7.43; Al 2.11 -1.63 8.65; Al 2.11 -1.63 -8.65; Al -2.12 -1.63 8.65; Al -2.12 -1.63 -8.65; Al 2.11 3.56 8.65; Al 2.11 3.56 -8.65; Al -2.12 3.56 8.65; Al -2.12 3.56 -8.65; Ir 0.00 -0.76 9.87; Ir 0.00 -0.76 -9.87; Al 0.00 1.83 9.90; Al 0.00 1.83 -9.90; Al 0.00 -3.36 9.90; Al 0.00 -3.36 -9.90; Ir 6.35 0.96 8.62; Ir 6.35 0.96 -8.62; Ir -6.35 0.96 8.62; Ir -6.35 0.96 -8.62; Ir 4.23 -0.76 9.87; Ir 4.23 -0.76 -9.87; Ir -4.24 -0.76 9.87; Ir -4.24 -0.76 -9.87; Ir 0.00 4.43 9.87; Ir 0.00 4.43 -9.87; Al 4.23 1.83 9.90; Al 4.23 1.83 -9.90; Al -4.24 1.83 9.90; Al -4.24 1.83 -9.90; Al 2.11 0.13 11.06; Al -2.12 0.13 11.06; Al 2.11 0.13 -11.06; Al -2.12 0.13 -11.06; Ir 2.11 -2.48 11.03; Ir 2.11 -2.48 -11.03; Ir -2.12 -2.48 11.03; Ir -2.12 -2.48 -11.03; Ir 2.11 2.70 11.03; Ir 2.11 2.70 -11.03; Ir -2.12 2.70 11.03; Ir -2.12 2.70 -11.03; Ir 0.00 1.00 12.39; Al 0.00 -1.59 12.39; Al 6.35 0.13 11.06; Al 6.35 0.13 -11.06; Al -6.35 0.13 11.06; Al -6.35 0.13 -11.06; Al 0.00 3.60 12.39; Ir 0.00 -4.18 12.39; Ir 4.23 1.00 12.39; Ir -4.24 1.00 12.39; Al 4.23 -1.59 12.39; Al -4.24 -1.59 12.39"}, "run_times": ["relaxations with the learned potential PET-MAD, which propose the guest's sites, 3 runs (128 to 160 atoms): 35 to 180 s each on 16 vCPUs (AMD EPYC, Intel Xeon).", "r²SCAN relaxation, 7 runs (128 to 160 atoms): 139 to 501 s each on 8 vCPUs (AMD EPYC, Intel Xeon).", "r²SCAN single point, with a search for lower electronic states, in the DFT code (128 atoms): 34 s on one H200.", "r²SCAN single point, with a search for lower electronic states, in the DFT code, 7 runs (128 to 160 atoms): 241 to 4,143 s each on 16 vCPUs (AMD EPYC, Intel Xeon).", "PBEsol stresses of the perfect crystal, for its lattice, in the DFT code (2 atoms): 8 s on 16 vCPUs (AMD EPYC).", "PBEsol single point, with a search for lower electronic states, in the DFT code, 2 runs (128 to 160 atoms): 207 to 237 s each on 16 vCPUs (Intel Xeon).", "PBEsol single point, with a search for lower electronic states, in the DFT code, 3 runs (128 to 160 atoms): 16 to 24 s each on one H200.", "RPBE stresses of the perfect crystal, for its lattice, in the DFT code (2 atoms): 8 s on 16 vCPUs (AMD EPYC).", "RPBE single point, with a search for lower electronic states, in the DFT code, 2 runs (128 to 160 atoms): 150 to 875 s each on 16 vCPUs (AMD EPYC, Intel Xeon).", "RPBE single point, with a search for lower electronic states, in the DFT code, 3 runs (128 to 160 atoms): 19 to 29 s each on one H200.", "r²SCAN single point, with a search for lower electronic states, in the DFT code, 2 runs (160 atoms): 49 to 74 s each on one H100.", "r²SCAN relaxation (160 atoms): 16 s on one H200.", "r²SCAN relaxation, 4 runs (160 atoms): 308 to 1,426 s each on 16 vCPUs (AMD EPYC, Intel Xeon).", "PBEsol single point, with a search for lower electronic states, in the DFT code, 2 runs (160 atoms): 38 to 39 s each on one H100.", "RPBE single point, with a search for lower electronic states, in the DFT code, 2 runs (160 atoms): 24 to 26 s each on one H100."]}